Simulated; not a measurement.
{"formula": "Hf3Zr2As2", "space_group": "C2/m", "property": "relaxed structure and formation energy", "method": {"name": "r²SCAN", "program": "dft", "known_error": "On compounds other than oxides and halides in our tests, it missed measured formation enthalpies by 0.06 eV per atom and volumes by 1.6% on average. Its competing phases and elements may have used any of our builds. Put on one zero, their energies agreed within 0.13 meV per atom in nine of ten, but about one magnetic run in fifty ended in another state."}, "notes": ["A learned potential took the relaxation's first steps, and DFT finished it. No distortion of lower symmetry was looked for, except any that an order of spins or orbitals brings, so the crystal may be unstable against one.", "The values with spin–orbit coupling rest on a further run, with no atom moved. All the others leave it out.", "The hull is built from a list of measured and predicted phases of these elements, in the same method. Most of those were relaxed by a learned potential and then loosely by DFT, which in a few left the potential's cell as it was.", "In our tests the cohesive energies of 22 transition metals missed by 0.4 eV per atom on average, and a compound carries its elements' errors in proportion.", "The states at the Fermi level are averaged over about 0.1 eV.", "A label such as Hf1 counts that element's sites, in the structure's order.", "The formation energy is relative to hcp Hf, ω-Zr (lower in r²SCAN than its usual form) and black As (not its usual form).", "Our list of phases has no other structure of this formula, so none was compared."], "structure": {"cell": {"a": 10.594, "b": 3.747, "c": 7.543, "beta": 109.4}, "sites": [["Hf", "2a", 0, 0, 0], ["Hf", "4i", 0.1246, 0, 0.4528], ["Zr", "4i", 0.3572, 0, 0.1945], ["As", "4i", 0.3366, 0, 0.7911]], "relaxed_in": "r²SCAN", "before_relaxation": {"source": "a calculated one from the Alexandria database", "space_group": "C2/m", "cell": {"a": 10.655, "b": 3.758, "c": 7.546, "beta": 109.35}, "sites": [["Hf", "2a", 0, 0, 0], ["Hf", "4i", 0.1242, 0, 0.4526], ["Zr", "4i", 0.3565, 0, 0.1942], ["As", "4i", 0.3351, 0, 0.7912]]}}, "values": {"formation_energy_eV_per_atom": -0.765, "energy_above_hull_meV_per_atom": 95, "cohesive_energy_eV_per_atom": 5.94, "band_gap_eV": 0.0, "states_at_fermi_level_per_eV_per_atom": 0.71, "unenhanced_sommerfeld_coefficient_mJ_per_K2_per_mol_of_atoms": 1.68, "density_g_per_cm3": 10.2, "volume_Å3_per_atom": 20.17, "magnetic_order": "none", "formation_energy_with_spin_orbit_eV_per_atom": -0.768, "band_gap_with_spin_orbit_eV": 0.0, "states_at_fermi_level_with_spin_orbit_per_eV_per_atom": 0.73, "dimensions_of_bonding": 3, "is_polar": false, "nearest_neighbours_Å": {"Hf–As": 2.68, "Zr–As": 2.81}, "neighbours": {"Hf1": "4 As at 2.68 Å, 6 Zr (4 at 3.07 and 2 at 3.58 Å) and 4 Hf (2 at 3.23 and 2 at 3.75 Å)", "Hf2": "3 As (2 at 2.75 and 1 at 2.78 Å), 6 Hf (4 at 2.95 to 3.23 and 2 at 3.75 Å) and 5 Zr (2 at 3.21, 2 at 3.42 and 1 at 3.61 Å)", "Zr": "4 As (2 at 2.81, 1 at 2.98 and 1 at 3.21 Å), 8 Hf at 3.07 to 3.61 Å and 4 Zr (2 at 3.58 and 2 at 3.75 Å)", "As": "5 Hf (2 at 2.68, 2 at 2.75 and 1 at 2.78 Å) and 4 Zr (2 at 2.81, 1 at 2.98 and 1 at 3.21 Å)"}, "lowest_mixture_of_other_formulas": [{"formula": "Hf3As", "space_group": "C2/c", "share_of_atoms": 0.571, "formation_energy_eV_per_atom": -0.719, "structure_is_from": "the Materials Project"}, {"formula": "Zr7As4", "space_group": "C2/m", "share_of_atoms": 0.314, "formation_energy_eV_per_atom": -1.126, "structure_is_from": "the Materials Project"}, {"formula": "Zr3As", "space_group": "P4_2/n", "share_of_atoms": 0.114, "formation_energy_eV_per_atom": -0.834, "structure_is_from": "the Materials Project"}], "energy_above_that_mixture_meV_per_atom": 95}, "notes_on_the_results": {"notes": ["Through its 4 As, Hf1 shares edges with 4 Hf and 6 Zr, and corners with 8 Hf (Hf–As–Hf 131 to 135°) and 4 Zr. Through its 3 As, Hf2 shares edges with 3 Hf and 1 Zr, and corners with 6 Hf (Hf–As–Hf 86 to 135°) and 10 Zr. Through its 4 As, Zr shares edges with 4 Hf and 3 Zr, and corners with 12 Hf and 6 Zr (Zr–As–Zr 84 to 138°).", "No lower state came from starting with parallel or opposed spins. The first, coarse run had moments, which died in the relaxation."]}, "run_times": {"relaxation_and_ground_state": ["The learned potential PET-MAD, first guess at the structure, which DFT may not use (7 atoms): 10 s on 4 vCPUs (Intel Xeon).", "r²SCAN single point, 6 runs (7 atoms): from 23 s (240 k-points, light settings) to 85 s (240 k-points, spin-polarised, light settings) on 4 vCPUs (Intel Xeon), summing to 4.6 min.", "r²SCAN single point, 5 runs: from 7 s (7 atoms, 768 k-points) to 42 s (14 atoms, 120 k-points, spin-polarised, light settings) on 16 vCPUs, summing to 1.8 min.", "r²SCAN relaxation, 2 runs (7 atoms, 288 k-points, spin-polarised): 35 s (8 steps) and 58 s (7 steps) on 16 vCPUs.", "r²SCAN single point with band energies (7 atoms, 392 k-points, bands at 448 k-points): 14 s on 16 vCPUs (AMD EPYC).", "r²SCAN single point with density of states (7 atoms, 162 k-points, 1,296-point k-mesh for the density of states): 11 s on 16 vCPUs (AMD EPYC).", "r²SCAN+SOC single point with density of states (7 atoms, 162 k-points, 1,296-point k-mesh for the density of states): 29 s on 16 vCPUs (AMD EPYC).", "Together these used 87 vCPU-minutes."]}}